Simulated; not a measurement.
{"formula": "CuScS2", "space_group": "C2/m", "property": "electric field gradients and quadrupole couplings", "method": {"name": "r²SCAN", "program": "dft", "known_error": "In our tests on 74 crystals, 83 quadrupole couplings of various elements lay typically 10% from the measured ones, and within 25% four times in five, though small ones can be far off."}, "notes": ["The gradients are for atoms at rest. Vzz is the tensor's principal value of largest size. A coupling is the size of eQVzz/h, for the isotope's tabulated quadrupole moment Q (Stone, IAEA, INDC(NDS)-0833, 2021). A site's number counts its element's sites in the structure's order.", "The remaining notes are on the crystal's structure and ground state.", "r²SCAN puts Cu's and Ag's filled d levels too high, so such a compound's gap is typically 0.6 to 1.1 eV too narrow, and can close."], "structure": {"cell": {"a": 13.703, "b": 3.73, "c": 6.441, "beta": 118.02}, "sites": [["Cu", "4i", 0.0573, 0, 0.3806], ["Sc", "4i", 0.2522, 0, 0.2557], ["S", "4i", 0.1316, 0, 0.7979], ["S", "4i", 0.3713, 0, 0.7061]], "relaxed_in": "r²SCAN", "starting_structure": "a guess, made by putting other elements into another crystal's structure, and relaxing or resizing it with learned potentials"}, "values": {"sites": {"Cu": {"Vzz_1e21_V_per_m2": 1.45, "asymmetry": 0.52, "Vzz_axis": "towards a neighbouring S", "isotope": "63Cu", "quadrupole_coupling_size_MHz": 7.72, "highest_NQR_line_MHz": 4.03}, "Sc": {"Vzz_1e21_V_per_m2": 0.35, "asymmetry": 0.44, "isotope": "45Sc", "quadrupole_coupling_size_MHz": 1.86, "highest_NQR_line_MHz": 0.392}, "S1": {"Vzz_1e21_V_per_m2": 4.37, "asymmetry": 0.71, "isotope": "33S", "quadrupole_coupling_size_MHz": 7.33, "highest_NQR_line_MHz": 3.96}, "S2": {"Vzz_1e21_V_per_m2": -4.23, "asymmetry": 0.76, "isotope": "33S", "quadrupole_coupling_size_MHz": 7.1, "highest_NQR_line_MHz": 3.88}}}, "ground_state": {"method": "r²SCAN", "program": "dft", "energy_above_hull_meV_per_atom": 0, "magnetic_order": "none"}, "notes_on_the_results": {"notes": ["By Löwdin's projections, Cu's d orbitals hold 9.77 electrons, and dxy + dx²−y² − (dxz + dyz)/2 − dz² is −0.01, with z along the axis of Vzz. These counts move charge from anions to cations, so they compare only between sites with like neighbours, and to about 0.03 electron. A positive imbalance makes Vzz more positive, but uneven p orbitals, which aren't counted, often outweigh it."]}, "run_times": {"this_property": ["r²SCAN single point with electric field gradients (8 atoms, 240 k-points): 15 s on 4 vCPUs (AMD EPYC).", "r²SCAN single point (8 atoms, 240 k-points): 16 s on 4 vCPUs (AMD EPYC).", "Together these used 2.1 vCPU-minutes."]}}